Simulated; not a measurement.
{"material": "amorphous In₆₁Mg₂₀Zn₁₉ oxide", "nominal_atomic_percent": {"In": 26.46, "Mg": 8.68, "O": 56.62, "Zn": 8.24}, "how_its_cells_were_made": "The learned potential PET-MAD-S 1.6 cooled 6 melts of about 98 atoms (starting temperature 3000 to 3300 K) at 67 to 210 K/ps, with its pressure corrected to DFT's, to 45% of their starting temperature, and then to 300 K in a few ps. VASP, in r²SCAN+rVV10 without spin, then relaxed each glass's atoms and volume at 0 K. Springs kept the hot anions from pairing. So fast a quench leaves more disorder than a real glass has, and the composition may really crystallise or unmix.", "cell": "Number 6 of 6. One cell's values scatter about the glass's.", "atoms_in_the_cell": {"In": 26, "Mg": 8, "O": 56, "Zn": 9}, "structure": {"method": "A learned potential's quench, last relaxed in r²SCAN+rVV10 by our DFT code.", "cubic_cell_side_angstrom": 10.922, "positions_angstrom": {"In": [[3.0, 8.86, 3.4], [5.16, 2.65, 5.13], [5.14, 5.44, 0.07], [6.32, 2.26, 9.78], [8.81, 1.47, 1.22], [0.13, 6.51, 3.03], [5.04, 5.5, 3.74], [8.04, 10.71, 5.91], [9.05, 0.47, 9.05], [0.8, 0.87, 1.5], [4.13, 7.78, 8.52], [2.5, 4.01, 1.4], [8.24, 3.06, 6.95], [10.71, 3.42, 3.91], [5.46, 8.15, 5.69], [1.89, 7.25, 0.27], [3.23, 2.1, 9.56], [1.31, 10.58, 9.13], [4.97, 4.83, 7.34], [2.02, 2.94, 6.72], [10.85, 3.3, 9.62], [5.92, 2.72, 2.05], [5.76, 10.78, 3.67], [7.89, 5.18, 9.38], [10.86, 8.81, 5.27], [10.32, 5.44, 6.52]], "Mg": [[2.5, 6.26, 5.35], [7.74, 7.95, 3.46], [3.6, 0.92, 1.62], [1.14, 7.97, 7.97], [4.48, 0.14, 6.58], [2.13, 5.28, 8.82], [6.09, 10.16, 8.84], [10.12, 6.74, 10.45]], "O": [[10.36, 7.52, 6.9], [9.33, 1.24, 7.05], [9.86, 10.55, 4.96], [7.67, 8.72, 1.62], [3.56, 6.24, 10.02], [7.84, 9.91, 7.85], [4.51, 4.63, 1.88], [4.93, 1.0, 8.68], [6.8, 6.49, 4.3], [3.93, 4.55, 5.34], [0.74, 5.18, 4.84], [10.81, 7.6, 1.12], [1.52, 1.58, 8.34], [6.24, 3.35, 6.73], [10.35, 9.71, 9.23], [9.2, 3.85, 5.28], [9.66, 7.95, 3.69], [1.45, 7.76, 4.31], [6.99, 9.26, 4.68], [1.09, 9.86, 6.92], [8.47, 7.28, 9.56], [2.56, 8.9, 9.55], [2.13, 10.73, 2.88], [0.57, 4.21, 7.78], [8.22, 2.7, 9.01], [7.08, 5.91, 0.52], [7.5, 3.08, 0.74], [2.57, 6.72, 7.3], [1.9, 3.7, 10.36], [0.83, 6.66, 9.48], [6.41, 3.81, 3.76], [5.55, 8.65, 10.07], [4.92, 10.37, 1.63], [7.3, 0.34, 10.32], [3.36, 3.79, 8.11], [4.64, 2.34, 0.31], [4.23, 9.86, 4.78], [6.24, 0.81, 5.6], [3.26, 8.13, 1.49], [0.88, 2.09, 5.17], [5.56, 6.76, 7.32], [8.53, 5.12, 7.46], [9.67, 4.81, 10.53], [1.67, 5.75, 1.86], [4.94, 9.38, 7.39], [4.59, 1.66, 3.3], [2.2, 2.29, 2.36], [10.32, 1.51, 10.45], [10.39, 2.49, 2.14], [9.99, 10.72, 1.54], [5.91, 4.4, 9.35], [7.16, 0.89, 2.42], [2.34, 0.53, 10.9], [4.05, 7.18, 4.4], [9.44, 5.08, 2.89], [3.44, 1.62, 5.85]], "Zn": [[9.12, 8.45, 8.19], [0.13, 0.59, 6.24], [2.49, 1.24, 4.16], [7.17, 7.83, 10.9], [6.76, 10.34, 1.03], [7.97, 4.95, 4.25], [8.6, 4.64, 1.26], [4.04, 9.33, 0.22], [9.68, 8.95, 1.87]]}}, "density": {"method": "The volume that VASP's r²SCAN+rVV10 gave after the learned potential's quench.", "known_error": "It was 4% from the measured density (root mean square) in 45 oxide glasses and dense films.", "g_per_cm3": 5.94}, "thermal_conductivity": {"method": "Calculated by the harmonic theory of Allen and Feldman, in r²SCAN+rVV10 without spin, by our plane-wave PAW DFT code. That relaxed the cell's atoms again at its volume, to 0.003 eV/Å, and found its force constants by perturbation theory, at 500 eV and Γ. They were interpolated to 4×4×4 wavevectors, with the long-ranged forces of the Born charges. A mode's diffusivity sums its couplings to the others by the heat flux, and we gave that sum's delta function a Gaussian's standard deviation of 1 meV, which is four spacings of the lower half of the modes. The modes have Bose–Einstein statistics, and the structure is frozen at every temperature. Anharmonicity, the long free paths of sound waves, any electrons' heat and a film's interfaces are left out.", "known_error": "It usually reads low, and it failed its check on films. For about 55 bulk oxide glasses at room temperature, it gave a median 0.8 of the measured value, and 0.65 to 1.1 for eight in ten. About a quarter of those were measured as diffusivities, which we multiplied by our own heat capacities. For 19 oxide and nitride films the median was 0.8 too, but that range was 0.5 to 1.6, and it predicted the changes between one laboratory's films no better than assuming none. In–Zn and In–Ga–Zn oxides read 0.45 to 0.75, and no oxide of Hf or Zr could be checked. Other temperatures are nearly unchecked, and the cold values can be much lower still, as Si₃N₄'s was at 100 K.", "at_300_k_w_per_m_k": 0.737, "along_x_y_and_z_at_300_k_w_per_m_k": [0.729, 0.753, 0.728], "by_temperature_w_per_m_k": {"100 K": 0.409, "150 K": 0.54, "200 K": 0.631, "250 K": 0.694, "300 K": 0.737, "400 K": 0.787, "500 K": 0.815, "600 K": 0.831}}, "dielectric_response": {"method": "Perturbation theory in r²SCAN+rVV10 by our DFT code, on a shifted 2×2×2 mesh, with the ions' part from the harmonic modes at Γ. One soft mode can dominate that part in a cell.", "known_error": "These weren't themselves checked against measurements. In 356 oxide cells both constants were a median 2% above those of a method in VASP, whose static constant erred by about 25% against measured oxides. That one was 1.6 to 1.8 times too high for five of nine films with much La or Zr, and only 0.4 to 0.6 of the four highest measured constants, those of Nb₂O₅, SrTa₂O₆, LaLuO₃ and a bismuth borate.", "electronic_dielectric_constant": 4.14, "static_dielectric_constant": 13.7, "mean_born_charges_e": {"In": 3.14, "Mg": 2.02, "O": -2.09, "Zn": 2.1}}, "notes_on_the_results": {"remarks": ["1 of the 6 melts showed Bragg peaks at first, and ended amorphous only when cooled again, faster."]}, "run_times": ["r²SCAN+rVV10 relaxation, perturbation theory with a field and Allen–Feldman sums in our DFT code (99 atoms): 619 s on 16 vCPUs (AMD EPYC)."]}